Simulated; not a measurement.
{"formula": "GdVO4", "space_group": "I4_1/amd", "property": "the elastic constants, and the bulk, shear and Young's moduli", "method": {"name": "small strains, starting from the crystal as relaxed in vdW-DF-cx", "program": "VASP 6.6.1", "run_in": "vdW-DF-cx", "as_run": ["VASP strained the relaxed crystal, in vdW-DF-cx."], "in_general": "The cell is strained slightly along each independent direction, its atoms are relaxed, and the elastic constants are read from the stresses, in the ground state's own method and magnetic order. The moduli are Hill's means for a dense polycrystal at 0 K. They say how a perfect crystal gives at first, and nothing of when it yields or breaks. Our DFT code, VASP or ABINIT gives the forces and stresses, and our own scripts fit the constants to them. Outside our DFT code they also relax the atoms, and they correct VASP's stress for its cutoff."}, "notes": ["VASP strained the relaxed crystal, in vdW-DF-cx."], "caution": "Some of these results are doubtful; see the notes after them.", "values": {"bulk_modulus_in_GPa": 131, "shear_modulus_in_GPa": 46, "Young's_modulus_in_GPa": 123}, "structure": {"origin_choice": 2, "cell": {"a": 7.202, "c": 6.322}, "sites": [["Gd", "4a", 0, 0.75, 0.125], ["V", "4b", 0, 0.25, 0.375], ["O", "16h", 0, 0.0666, 0.2025]], "relaxed_in": "vdW-DF-cx", "starting_structure": "a measured one from the Crystallography Open Database"}, "notes_on_the_results": {"notes": ["Elastic constants in GPa (atoms relaxed under strains of about 1%, x along a and y in the plane of a and b): C₁₁ = 235, C₁₂ = 45.8, C₁₃ = 82.6, C₃₃ = 301, C₄₄ = 42.7, C₆₆ = 13.0.", "A polycrystal, by Hill's mean: bulk modulus 131 GPa, shear modulus 45.7 GPa, Young's modulus 123 GPa, Poisson's ratio 0.34. The crystal is so anisotropic that the mean is only a rough guide, since Reuss's and Voigt's bounds put the shear modulus between 34.4 and 57.1 GPa."]}, "run_times": {"this_calculation": ["The learned potential PET-OMat, finite-difference Hessian to precondition DFT's relaxation, 5 runs (12 atoms): 12 to 13 s each on 4 vCPUs (AMD EPYC), summing to 63 s.", "VASP, vdW-DF-cx relaxation in a fixed cell for the elastic constants, 5 runs (12 atoms, 5×5×5 k-mesh, spin-polarised): from 4.5 min (2 steps) to 12 min (4 steps) on 16 vCPUs, summing to 47 min.", "Together these used 12 vCPU-hours."]}}